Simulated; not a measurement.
{"formula": "ZrW4Mo5", "space_group": "P4/mmm", "property": "plasma frequency and Fermi velocity", "method": {"name": "r²SCAN", "program": "The DFT code and BoltzTraP2 26.3.1", "known_error": "In our tests on 28 metals, its plasma frequencies missed the measured ones by 13% in the median and were mostly too high, most of all in the magnets Fe and FeSn, at 1.7 and 2.6 times the measured."}, "notes": ["BoltzTraP2 interpolated the bands from 2079 irreducible k-points. The sums over the Fermi surface are at 300 K, without spin–orbit coupling. The plasma frequency is Drude's, unscreened. All electrons are taken to have one mean free path λ, which isn't calculated. Correlations that make electrons heavier are left out."], "structure": {"cell": {"a": 3.176, "c": 16.137}, "sites": [["Zr", "1a", 0, 0, 0], ["W", "2g", 0, 0, 0.2053], ["W", "2g", 0, 0, 0.4019], ["Mo", "1d", 0.5, 0.5, 0.5], ["Mo", "2h", 0.5, 0.5, 0.112], ["Mo", "2h", 0.5, 0.5, 0.3056]], "relaxed_in": "r²SCAN", "starting_structure": "a calculated one from the Alexandria database"}, "values": {"plasma_frequency_eV": 5.25, "rms_fermi_velocity_1e5_m_per_s": 6.17, "resistivity_times_mean_free_path_1e-16_ohm_m2": 12.1, "lowest_plasma_frequency_eV": 4.2, "highest_plasma_frequency_eV": 5.71, "resistivity_times_mean_free_path_along_best_axis_1e-16_ohm_m2": 10.4, "resistivity_times_mean_free_path_along_worst_axis_1e-16_ohm_m2": 17.6}, "ground_state": {"method": "r²SCAN", "program": "dft", "energy_above_hull_meV_per_atom": 31, "magnetic_order": "none"}, "notes_on_the_results": {"notes": ["The plasma frequency is 5.71 eV in the ab plane and 4.20 along c, with a root mean square of 5.25. On their own k-mesh, these sums have 0.45 states per eV and atom at the Fermi level.", "The resistivity times λ is 10.4 × 10⁻¹⁶ Ω m² in the ab plane and 17.6 along c, with a harmonic mean of 12.1."]}, "run_times": {"this_property": ["r²SCAN single point with band energies (10 atoms, 288 k-points, bands at 63 k-points): 21 s on 4 vCPUs (AMD EPYC).", "r²SCAN single point with band energies, 9 runs (10 atoms, 288 k-points): from 9 s (bands at 144 k-points) to 25 s (bands at 1,040 k-points) on 16 vCPUs (AMD EPYC), summing to 2.6 min.", "BoltzTraP2, band interpolation and Boltzmann transport, 5 runs (10 atoms, 10 bands): from 7 s (63 irreducible k-points) to 41 s (2,079 irreducible k-points) on 4 vCPUs (AMD EPYC), summing to 73 s.", "Together these used 47 vCPU-minutes."]}}